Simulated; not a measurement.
{"series": "Exchange of NEtMe in Ga(NEtMe)3 with a co-reactant, in the gas", "what_changes": "the co-reactant", "about": "These values are gathered from the members' own records, and the series may have further members that aren't given here. A pair of members is compared in the methods that have both. The methods disagree on it if two put it in opposite orders, each by more than any stated margin, and it's otherwise too close to tell if one is within that margin. Signs are counted likewise. A percentage is null where the mean size is within the margin. Agreement between methods doesn't show that they're right.", "quantities": [{"quantity": "the reaction's enthalpy at 298 K, in kJ/mol", "methods_and_checks": ["Single points, in Gaussian bases, on PBE0-D3(BJ) structures, with shared vibrational and spin–orbit terms. CCSD(T) is in a triple-zeta basis, with MP2's correction to quadruple zeta. A member may never have been made. The check that follows covers only the members that are marked as within it. On 30 measured exchange enthalpies (nearly all the mean, per ligand, of replacing all of a centre's halides, methyls or hydrides with HF or water), ωB97M-V is off by a mean of 5 kJ/mol (11%), and passes the marks that were set beforehand."], "members": [{"member": "HF, which leaves F on the centre and gives H–NEtMe", "ωB97M-V": -66.5, "PBE0-D3(BJ)": -65.0, "r²SCAN-D4": -72.1, "ωB97M(2)": -66.5, "CCSD(T)": -59.9}, {"member": "NH3, which leaves NH2 on the centre and gives H–NEtMe", "ωB97M-V": -4.5, "PBE0-D3(BJ)": -5.0, "r²SCAN-D4": -4.3, "ωB97M(2)": -4.3, "CCSD(T)": -3.4}, {"member": "H2O, which leaves OH on the centre and gives H–NEtMe", "ωB97M-V": -27.4, "PBE0-D3(BJ)": -26.9, "r²SCAN-D4": -30.9, "ωB97M(2)": -28.8, "CCSD(T)": -25.7}, {"member": "H2S, which leaves SH on the centre and gives H–NEtMe", "ωB97M-V": -59.6, "PBE0-D3(BJ)": -66.6, "r²SCAN-D4": -63.7, "ωB97M(2)": -60.7, "CCSD(T)": -58.1}], "agreement": {"margin": 4.0, "all methods": {"on_each_member's_sign": {"agree": 3, "disagree": 0, "too_close_to_tell": 1}, "on_each_pair's_order": {"agree": 5, "disagree": 0, "too_close_to_tell": 1}}, "PBE0-D3(BJ) against ωB97M-V": {"on_each_member's_sign": {"agree": 4, "disagree": 0}, "on_each_pair's_order": {"agree": 5, "disagree": 0, "too_close_to_tell": 1}, "mean_difference": -1.37, "mean_absolute_difference_as_percent_of_the_mean_size": 6.0, "mean_absolute_difference_in_changes_between_members_as_percent_of_their_mean_size": 12.1}, "r²SCAN-D4 against ωB97M-V": {"on_each_member's_sign": {"agree": 4, "disagree": 0}, "on_each_pair's_order": {"agree": 6, "disagree": 0}, "mean_difference": -3.25, "mean_absolute_difference_as_percent_of_the_mean_size": 8.5, "mean_absolute_difference_in_changes_between_members_as_percent_of_their_mean_size": 8.2}, "ωB97M(2) against ωB97M-V": {"on_each_member's_sign": {"agree": 4, "disagree": 0}, "on_each_pair's_order": {"agree": 6, "disagree": 0}, "mean_difference": -0.575, "mean_absolute_difference_as_percent_of_the_mean_size": 1.7, "mean_absolute_difference_in_changes_between_members_as_percent_of_their_mean_size": 2.7}, "CCSD(T) against ωB97M-V": {"on_each_member's_sign": {"agree": 3, "disagree": 0, "too_close_to_tell": 1}, "on_each_pair's_order": {"agree": 5, "disagree": 0, "too_close_to_tell": 1}, "mean_difference": 2.73, "mean_absolute_difference_as_percent_of_the_mean_size": 6.9, "mean_absolute_difference_in_changes_between_members_as_percent_of_their_mean_size": 7.7}}}, {"quantity": "the saddle point's enthalpy over the separate reactants at 298 K, in kJ/mol", "methods_and_checks": ["Single points, in Gaussian bases, on PBE0-D3(BJ) structures, with shared vibrational and spin–orbit terms. CCSD(T) is in a triple-zeta basis, with MP2's correction to quadruple zeta. A member may never have been made. The check that follows covers only the members that are marked as within it. A check on 9 measured activation energies (of β-hydride elimination from alkyls of B, Al and Ga, and of the decay of SiH4, Si2H6 and GeH4) missed its marks, as only 5 gave a saddle in PBE0. With ωB97M-V added for such saddles, 9 of the same cases give one, and ωB97M-V is off by a mean of 10 kJ/mol (6.3%), and most on Si2H6, whose saddle lies under its products. Its changes between like molecules are 83% off, and too few are clear for a verdict. Any complex of the two reactants isn't calculated here. Where a Lewis acid meets a base such as NH3 or H2O, the barrier from their complex can be higher by 100 kJ/mol or more."], "members": [{"member": "HF, which leaves F on the centre and gives H–NEtMe", "note": "The saddle lies below the separate reactants, which first bind to each other.", "ωB97M-V": -47.3, "PBE0-D3(BJ)": -51.2, "r²SCAN-D4": -57.4, "ωB97M(2)": -45.1, "CCSD(T)": -42.3}, {"member": "NH3, which leaves NH2 on the centre and gives H–NEtMe", "note": "The saddle lies below the separate reactants, which first bind to each other. In enthalpy the saddle lies below the separate products, so parting those takes more than this barrier.", "ωB97M-V": -7.2, "PBE0-D3(BJ)": -17.1, "r²SCAN-D4": -20.3, "ωB97M(2)": -5.3, "CCSD(T)": -6.5}, {"member": "H2O, which leaves OH on the centre and gives H–NEtMe", "note": "The saddle lies below the separate reactants, which first bind to each other. In enthalpy the saddle lies below the separate products, so parting those takes more than this barrier.", "ωB97M-V": -27.7, "PBE0-D3(BJ)": -32.4, "r²SCAN-D4": -39.3, "ωB97M(2)": -24.9, "CCSD(T)": -24.0}, {"member": "H2S, which leaves SH on the centre and gives H–NEtMe", "note": "The saddle lies below the separate reactants, which first bind to each other.", "ωB97M-V": -5.0, "PBE0-D3(BJ)": -19.0, "r²SCAN-D4": -21.9, "ωB97M(2)": -4.3, "CCSD(T)": -4.7}], "agreement": {"margin": 4.0, "all methods": {"on_each_member's_sign": {"agree": 4, "disagree": 0}, "on_each_pair's_order": {"agree": 5, "disagree": 0, "too_close_to_tell": 1}}, "PBE0-D3(BJ) against ωB97M-V": {"on_each_member's_sign": {"agree": 4, "disagree": 0}, "on_each_pair's_order": {"agree": 5, "disagree": 0, "too_close_to_tell": 1}, "mean_difference": -8.13, "mean_absolute_difference_as_percent_of_the_mean_size": 37.3, "mean_absolute_difference_in_changes_between_members_as_percent_of_their_mean_size": 24.1}, "r²SCAN-D4 against ωB97M-V": {"on_each_member's_sign": {"agree": 4, "disagree": 0}, "on_each_pair's_order": {"agree": 5, "disagree": 0, "too_close_to_tell": 1}, "mean_difference": -12.9, "mean_absolute_difference_as_percent_of_the_mean_size": 59.3, "mean_absolute_difference_in_changes_between_members_as_percent_of_their_mean_size": 14.9}, "ωB97M(2) against ωB97M-V": {"on_each_member's_sign": {"agree": 4, "disagree": 0}, "on_each_pair's_order": {"agree": 5, "disagree": 0, "too_close_to_tell": 1}, "mean_difference": 1.9, "mean_absolute_difference_as_percent_of_the_mean_size": 8.7, "mean_absolute_difference_in_changes_between_members_as_percent_of_their_mean_size": 4.5}, "CCSD(T) against ωB97M-V": {"on_each_member's_sign": {"agree": 4, "disagree": 0}, "on_each_pair's_order": {"agree": 5, "disagree": 0, "too_close_to_tell": 1}, "mean_difference": 2.42, "mean_absolute_difference_as_percent_of_the_mean_size": 11.1, "mean_absolute_difference_in_changes_between_members_as_percent_of_their_mean_size": 11.6}}}]}